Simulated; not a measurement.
{"formula": "Li5SbS4Cl2", "space_group": "Amm2", "property": "relaxed structure and formation energy", "method": {"name": "r²SCAN", "program": "dft", "known_error": "On compounds other than oxides and halides in our tests, it missed measured formation enthalpies by 0.06 eV per atom and volumes by 1.6% on average. Its competing phases and elements may have used any of our builds. Put on one zero, their energies agreed within 0.13 meV per atom in nine of ten, but about one magnetic run in fifty ended in another state."}, "notes": ["A learned potential took the relaxation's first steps, and DFT finished it. No distortion of lower symmetry was looked for, except any that an order of spins or orbitals brings, so the crystal may be unstable against one.", "The values with spin–orbit coupling rest on a further run, with no atom moved. All the others leave it out.", "The hull is built from a list of measured and predicted phases of these elements, in the same method. Most of those were relaxed by a learned potential and then loosely by DFT, which in a few left the potential's cell as it was.", "A label such as Li1 counts that element's sites, in the structure's order.", "Our list of phases has no other structure of this formula, so none was compared.", "The gap in r²SCAN is typically 20 to 30% too narrow, by our tests."], "structure": {"cell": {"a": 7.339, "b": 10.813, "c": 6.045}, "sites": [["Li", "2a", 0, 0, 0], ["Li", "8f", 0.2457, 0.1926, 0.4925], ["Sb", "2b", 0.5, 0, 0.9486], ["S", "4c", 0.2403, 0, 0.7231], ["S", "4e", 0.5, 0.1759, 0.177], ["Cl", "4d", 0, 0.1754, 0.2254]], "relaxed_in": "r²SCAN", "before_relaxation": {"source": "a calculated one, made by putting other elements into a structure from the Materials Project or the Crystallography Open Database and relaxing it with the learned potential PET-OMat", "space_group": "Amm2", "cell": {"a": 7.401, "b": 10.889, "c": 6.091}, "sites": [["Li", "2a", 0, 0, 0], ["Li", "8f", 0.2463, 0.1916, 0.4898], ["Sb", "2b", 0.5, 0, 0.946], ["S", "4c", 0.2402, 0, 0.7203], ["S", "4e", 0.5, 0.1769, 0.1746], ["Cl", "4d", 0, 0.1751, 0.2266]]}}, "values": {"formation_energy_eV_per_atom": -1.332, "energy_above_hull_meV_per_atom": 21, "cohesive_energy_eV_per_atom": 3.4, "band_gap_eV": 2.56, "gap_is_direct": false, "least_direct_gap_eV": 2.65, "density_g_per_cm3": 2.46, "volume_Å3_per_atom": 19.99, "magnetic_order": "none", "formation_energy_with_spin_orbit_eV_per_atom": -1.33, "band_gap_with_spin_orbit_eV": 2.57, "least_direct_gap_with_spin_orbit_eV": 2.65, "dimensions_of_bonding": 3, "is_polar": true, "nearest_neighbours_Å": {"Li–Cl": 2.34, "Sb–S": 2.34}, "neighbours": {"Li1": "2 Cl at 2.34 Å and 2 S at 2.43 Å [LiCl₂S₂ tetrahedron, angles 93 to 114°]", "Li2": "2 Cl at 2.43 and 2.70 Å and 3 S (1 at 2.51, 1 at 2.60 and 1 at 2.67 Å) [LiCl₂S₃ square pyramid]", "Sb": "4 S (2 at 2.34 and 2 at 2.35 Å) [SbS₄ tetrahedron]", "S1": "1 Sb at 2.34 Å and 3 Li (1 at 2.43 and 2 at 2.51 Å)", "S2": "1 Sb at 2.35 Å and 4 Li (2 at 2.60 and 2 at 2.67 Å)", "Cl": "5 Li (1 at 2.34, 2 at 2.43 and 2 at 2.70 Å)"}, "shortest_distances_of_other_pairs_Å": {"Li–Li": 3.27, "Li–Sb": 3.68}, "lowest_mixture_of_other_formulas": [{"formula": "Li3SbS4", "space_group": "Pmn2_1", "share_of_atoms": 0.667, "formation_energy_eV_per_atom": -0.995, "structure_is_from": "the Materials Project"}, {"formula": "LiCl", "space_group": "Fm-3m", "share_of_atoms": 0.333, "formation_energy_eV_per_atom": -2.071, "structure_is_from": "the Materials Project"}], "energy_above_that_mixture_meV_per_atom": 21}, "notes_on_the_results": {"notes": ["Through its 2 S and 2 Cl, Li1 shares corners with 12 Li (Li–Cl/S–Li 97 to 117°) and 2 Sb. Through its 3 S and 2 Cl, Li2 shares edges with 4 Li, and corners with 8 Li (Li–Cl/S–Li 97 to 143°) and 3 Sb. Through its 4 S, Sb shares corners with 14 Li.", "The formation energy is relative to bcc Li, rhombohedral Sb, orthorhombic S₈ and Cl₂ molecules.", "No moments survive from a start with parallel spins.", "The band gap is indirect, from a point near k = (0.48, 1, 0.13) to the zone-boundary point k = (0, 1, 0). The least direct gap lies at a point near k = (0, 1, 0.11). Here k is in the reciprocal axes of the conventional cell."]}, "run_times": {"relaxation_and_ground_state": ["The learned potential PET-MAD, first guess at the structure, which DFT may not use (12 atoms): 14 s on 4 vCPUs (Intel Xeon).", "r²SCAN single point, 3 runs (12 atoms): from 8 s (32 k-points) to 16 s (48 k-points, spin-polarised) on 4 vCPUs (Intel Xeon), summing to 37 s.", "r²SCAN relaxation (12 atoms, 48 k-points, 5 steps): 14 s on 4 vCPUs (Intel Xeon).", "r²SCAN single point with band energies, 3 runs (12 atoms, 45 k-points): from 9 s (bands at 29 k-points) to 16 s (bands at 68 k-points) on 4 vCPUs (Intel Xeon), summing to 35 s.", "r²SCAN+SOC single point with band energies (12 atoms, 32 k-points, bands at 14 k-points): 12 s on 16 vCPUs (Intel Xeon).", "Together these used 9.9 vCPU-minutes."]}}